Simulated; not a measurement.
{"formula": "MgHfPt2Al2", "space_group": "P-3m1", "property": "electric field gradients and quadrupole couplings", "method": {"name": "r²SCAN", "program": "dft", "known_error": "These runs use's own PAW data, which differ from the ground state's."}, "notes": ["The gradients are for atoms at rest. Vzz is the tensor's principal value of largest size. A coupling is the size of eQVzz/h, for the isotope's tabulated quadrupole moment Q (Stone, IAEA, INDC(NDS)-0833, 2021).", "Spin–orbit coupling is left out, which can move the gradients at and beside Hf and Pt. In our tests it moved some heavy elements' by next to nothing, and Bi's in Bi₂Se₃ by over half.", "We haven't compared a gradient at Pt with measurement, so the known error doesn't cover it."], "caution": "Some of these results are doubtful; see the notes after them.", "values": {"sites": {"Mg": {"Vzz_1e21_V_per_m2": -1.25, "asymmetry": 0.0, "isotope": "25Mg", "quadrupole_coupling_size_MHz": 5.99, "highest_NQR_line_MHz": 1.8}, "Hf": {"Vzz_1e21_V_per_m2": -6.97, "asymmetry": 0.0, "isotope": "177Hf", "quadrupole_coupling_size_MHz": 568, "highest_NQR_line_MHz": 122}, "Pt": {"Vzz_1e21_V_per_m2": 31.3, "asymmetry": 0.0, "Vzz_axis": "along c"}, "Al": {"Vzz_1e21_V_per_m2": 4.45, "asymmetry": 0.0, "isotope": "27Al", "quadrupole_coupling_size_MHz": 15.8, "highest_NQR_line_MHz": 4.73}}}, "structure": {"cell": {"a": 4.377, "c": 5.972}, "sites": [["Mg", "1a", 0, 0, 0], ["Hf", "1b", 0, 0, 0.5], ["Pt", "2d", "1/3", "2/3", 0.2546], ["Al", "2d", "1/3", "2/3", 0.779]], "relaxed_in": "r²SCAN", "starting_structure": "a calculated one from the Alexandria database"}, "ground_state": {"method": "r²SCAN", "program": "dft", "energy_above_hull_meV_per_atom": 80, "magnetic_order": "none"}, "notes_on_the_results": {"notes": ["By Löwdin's projections in the DFT code, Pt's d orbitals hold 9.03 electrons, and dxy + dx²−y² − (dxz + dyz)/2 − dz² is −0.06, with z along the axis of Vzz. These counts move charge from anions to cations, so they compare only between sites with like neighbours, and to about 0.03 electron. A positive imbalance makes Vzz more positive, but uneven p orbitals, which aren't counted, often outweigh it.", "The gradient at Pt is what is left of large parts that cancel.", "At Mg, Hf and Al, a coarser mesh of k-points may change the gradient by up to a quarter, or by 0.04 × 10²¹ V/m² where it is small."]}, "run_times": {"this_property": ["r²SCAN single point with electric field gradients (6 atoms, 4,500 k-points): 29 s on 4 vCPUs (Intel Xeon).", "r²SCAN single point with electric field gradients on a coarser k-mesh as a check (6 atoms, 2,304 k-points): 43 s on 4 vCPUs (Intel Xeon).", "r²SCAN single point (6 atoms, 972 k-points): 9 s on 4 vCPUs (AMD EPYC).", "Together these used 5.4 vCPU-minutes."]}}